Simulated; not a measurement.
{"formula": "CaLaCuTeSe2", "space_group": "Cmcm", "property": "spin–orbit splittings at the band edges", "method": {"name": "r²SCAN with spin–orbit coupling", "program": "dft", "known_error": "In our tests on 11 semiconductors with no atom heavier than tellurium, r²SCAN's split-off energies were typically 5% under the measured ones (in Carrier and Wei, arXiv:cond-mat/0403409), while its gaps are usually too narrow, and its spin splittings have had only one test against measurement (Sakano et al., arXiv:1205.3005)."}, "notes": ["The bands, and so the gap, were made self-consistent with spin–orbit coupling, with no atom moved.", "The crystal has an inversion, which with time reversal keeps every level twofold, so no band's spins are split.", "Coordinates of k are in the reciprocal axes of the conventional cell.", "The remaining notes are on the crystal's structure and ground state.", "r²SCAN+rVV10 puts Cu's and Ag's filled d levels too high, so such a compound's gap is typically 0.6 to 1.1 eV too narrow, and can close."], "structure": {"cell": {"a": 4.146, "b": 13.532, "c": 11.687}, "sites": [["Ca", "4c", 0, 0.2209, 0.25], ["La", "4a", 0, 0, 0], ["Cu", "4c", 0, 0.5241, 0.25], ["Te", "4c", 0, 0.9028, 0.25], ["Se", "8f", 0, 0.361, 0.5882]], "relaxed_in": "r²SCAN+rVV10", "starting_structure": "a calculated one from the Open Quantum Materials Database"}, "values": {"r²SCAN_gap_without_the_coupling_eV": 1.19, "r²SCAN_gap_with_the_coupling_eV": 1.14, "valence_top_at": "zone-boundary point k = (0, 1, 0)", "conduction_bottom_at": "zone-boundary point k = (0, 1, 0)", "valence_spin_splitting_meV": 0, "valence_spin_splitting_coefficient_α_eV_Å": 0, "conduction_spin_splitting_meV": 0, "conduction_spin_splitting_coefficient_α_eV_Å": 0}, "ground_state": {"method": "r²SCAN+rVV10", "program": "dft", "energy_above_hull_meV_per_atom": 93, "magnetic_order": "none"}, "notes_on_the_results": {"notes": ["Without the coupling, the valence edge at the zone-boundary point k = (0, 1, 0) has three levels within 291 meV. With it, the second pair of levels there lies 302 meV lower than the first, and the third 365 meV lower. The closest fit to one threefold level has a split-off energy of 171 meV, with the reverse of the coupling's sign in p orbitals. That doesn't count as a value, since the fit misses one of the levels by 19 meV.", "Without the coupling, the conduction edge isn't a threefold level that lies clear of the other bands, so it gets no split-off energy."]}, "run_times": {"this_property": ["r²SCAN single point, 2 runs (12 atoms): 14 s (40 k-points) and 21 s (108 k-points) on 4 vCPUs (AMD EPYC).", "r²SCAN single point with band energies (12 atoms, 40 k-points, bands at 57 k-points): 13 s on 16 vCPUs (AMD EPYC).", "r²SCAN single point with band energies (12 atoms, 40 k-points, bands at 4 k-points): 13 s on 4 vCPUs (AMD EPYC).", "r²SCAN+SOC single point with band energies (12 atoms, 40 k-points, with a search for the band edges over many further k-points): 24 s on 16 vCPUs (AMD EPYC).", "Together these used 13 vCPU-minutes."]}}